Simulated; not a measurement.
{"formula": "AuSnTe", "space_group": "P2_13", "property": "relaxed structure and formation energy", "method": {"name": "r²SCAN+rVV10", "program": "dft"}, "notes": ["A learned potential took the relaxation's first steps, and DFT finished it. No distortion of lower symmetry was looked for, except any that an order of spins or orbitals brings, so the crystal may be unstable against one.", "The values with spin–orbit coupling rest on a further run, with no atom moved. All the others leave it out.", "The hull is built from a list of measured and predicted phases of these elements, in the same method. Most of those were relaxed by a learned potential and then loosely by DFT, which in a few left the potential's cell as it was.", "In our tests the cohesive energies of 22 transition metals missed by 0.4 eV per atom on average, and a compound carries its elements' errors in proportion.", "The states at the Fermi level are averaged over about 0.1 eV.", "The formation energy is relative to fcc Au, grey Sn and trigonal Te."], "values": {"formation_energy_eV_per_atom": -0.196, "energy_above_hull_meV_per_atom": 0, "cohesive_energy_eV_per_atom": 3.46, "band_gap_eV": 0.0, "states_at_fermi_level_per_eV_per_atom": 0.36, "unenhanced_sommerfeld_coefficient_mJ_per_K2_per_mol_of_atoms": 0.84, "density_g_per_cm3": 9.5, "volume_Å3_per_atom": 25.84, "magnetic_order": "none", "formation_energy_with_spin_orbit_eV_per_atom": -0.199, "band_gap_with_spin_orbit_eV": 0.0, "states_at_fermi_level_with_spin_orbit_per_eV_per_atom": 0.35, "dimensions_of_bonding": 3, "is_polar": false, "nearest_neighbours_Å": {"Au–Sn": 2.76, "Au–Te": 2.86}, "neighbours": {"Au": "3 Sn at 2.76 Å and 3 Te at 2.86 Å", "Sn": "3 Au at 2.76 Å and 1 Te at 2.92 Å [6 more Te at 3.75 to 3.83 Å]", "Te": "3 Au at 2.86 Å and 1 Sn at 2.92 Å"}, "lowest_mixture_of_other_formulas": [{"formula": "SnTe", "space_group": "Fm-3m", "share_of_atoms": 0.667, "formation_energy_eV_per_atom": -0.283, "structure_is_from": "the Materials Project"}, {"formula": "Au", "share_of_atoms": 0.333}], "energy_above_that_mixture_meV_per_atom": -7}, "structure": {"cell": {"a": 6.768}, "sites": [["Au", "4a", 0.259, 0.259, 0.259], ["Sn", "4a", 0.8714, 0.8714, 0.8714], ["Te", "4a", 0.6219, 0.6219, 0.6219]], "relaxed_in": "r²SCAN+rVV10", "before_relaxation": {"source": "a guess, made by putting other elements into another crystal's structure, and relaxing or resizing it with learned potentials", "space_group": "P2_13", "cell": {"a": 6.811}, "sites": [["Au", "4a", 0.2574, 0.2574, 0.2574], ["Sn", "4a", 0.8736, 0.8736, 0.8736], ["Te", "4a", 0.6247, 0.6247, 0.6247]]}}, "notes_on_the_results": {"notes": ["Through its 3 Te, Au shares corners with 6 Au (Au–Te–Au 117°). That count leaves out Sn.", "Learned potentials relaxed some other structures of this formula and put them higher, and DFT didn't calculate them, so one may still be lower. The nearest is in space group Pca2_1, and is estimated to lie about 15 meV per atom higher.", "The relaxed crystal is itself among the listed phases, one built by analogy with a form of PtSnTe.", "No lower state came from starting with parallel spins."], "on_the_method": {"known_error": "On compounds with a large volume per atom in our tests, it missed measured formation enthalpies by 0.06 eV per atom and volumes by 1.7% on average. Its competing phases and elements may have used any of our builds. Put on one zero, their energies agreed within 0.13 meV per atom in nine of ten, but about one magnetic run in fifty ended in another state."}}, "run_times": {"relaxation_and_ground_state": ["The learned potential PET-MAD, first guess at the structure, which DFT may not use (12 atoms): 16 s on 4 vCPUs (AMD EPYC).", "r²SCAN+rVV10 single point, 4 runs (12 atoms): from 13 s (108 k-points, light settings) to 24 s (108 k-points, spin-polarised, light settings) on 4 vCPUs (Intel Xeon), summing to 77 s.", "r²SCAN+rVV10 single point (12 atoms, 432 k-points): 9 s on 16 vCPUs (Intel Xeon).", "r²SCAN+rVV10 relaxation (12 atoms, 128 k-points, 5 steps): 9 s on 16 vCPUs (Intel Xeon).", "r²SCAN+rVV10 single point with band energies (12 atoms, 128 k-points, bands at 58 k-points): 12 s on 16 vCPUs (AMD EPYC).", "r²SCAN+rVV10 single point with density of states (12 atoms, 54 k-points, 432-point k-mesh for the density of states): 29 s on 4 vCPUs (Intel Xeon).", "r²SCAN+rVV10+SOC single point with density of states (12 atoms, 54 k-points, 432-point k-mesh for the density of states): 17 s on 16 vCPUs (AMD EPYC).", "Together these used 21 vCPU-minutes."]}}